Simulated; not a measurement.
{"formula": "SrCa3F8", "space_group": "Pm-3m", "property": "refractive index and optical absorption", "method": {"name": "r²SCAN by independent particles, moved to HSE06's gap, without excitons, local fields, phonons or spin–orbit coupling", "program": "dft", "known_error": "In our tests on 54 crystals with direct gaps over 1.2 eV, it missed the refractive index measured below the gap by 3% on average, while Abbe numbers were about a quarter too high, and absorption near the edge was often only half the measured."}, "notes": ["The onsets rest on HSE06's gap, which is too narrow in such halides, and leave out excitons, which lower a real edge and so take back part of that error. In our tests on five, that gap lay from 1.5 eV under the measured edge of absorption to 0.3 above it.", "The remaining notes are on the crystal's structure and ground state.", "The gap of a halide in r²SCAN is typically 25 to 35% too narrow, by our tests."], "structure": {"cell": {"a": 5.531}, "sites": [["Sr", "1a", 0, 0, 0], ["Ca", "3c", 0, 0.5, 0.5], ["F", "8g", 0.2561, 0.2561, 0.2561]], "relaxed_in": "r²SCAN", "starting_structure": "a calculated one from the Alexandria database"}, "values": {"refractive_index_at_long_wavelengths": 1.46, "electronic_permittivity": 2.14, "refractive_index_at_589_nm": 1.47, "abbe_number": 110, "onset_of_direct_absorption_at_1_per_μm_eV": 9.47, "onset_above_band_gap_eV": 0.23, "onset_of_direct_absorption_at_10_per_μm_eV": 10.0, "direct_absorption_at_589_nm_per_μm": 0, "efficiency_of_an_ideal_solar_cell_0.5_μm_thick_by_direct_absorption_percent": 0.0}, "ground_state": {"method": "r²SCAN", "program": "dft", "energy_above_hull_meV_per_atom": 13, "magnetic_order": "none"}, "notes_on_the_results": {"notes": ["Every transition is moved up by 1.45 eV, which makes the least direct gap 9.23 eV, as in HSE06. That is also its band gap.", "The transition across r²SCAN's least direct gap, at Γ, is forbidden or nearly so: its Kane energy 2|p|²/m is under 0.01 eV. The first transition at that point whose mean Kane energy is 1 eV or more lies 0.23 eV higher.", "Up to 16 eV, the mean ε₂, smoothed, has a peak of 4.1 at 12.6 eV."]}, "run_times": {"this_property": ["HSE06 single point (12 atoms, 32 k-points): 8 s on 16 vCPUs (AMD EPYC).", "r²SCAN single point with independent-particle optics, 2 runs (12 atoms, 5×5×5 k-mesh): 7 s (1 k-point for the optics, 50 empty bands) and 63 s (65 empty bands) on 4 vCPUs (AMD EPYC).", "Together these used 6.8 vCPU-minutes."]}}